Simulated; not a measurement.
{"material": "amorphous Si₁O₀.₈N₀.₈ on GaN", "family": "amorphous insulators on GaN and silicon carbide", "design": {"channel": "GaN", "host": "Si", "guest": "Si", "share": 0.3, "nitrogen": 0.5}, "what": "one periodic stack of amorphous Si₁O₀.₈N₀.₈ and GaN(0001), with two interfaces", "formula": "Ga120H18N164O45Si51", "method": "Quenched from the melt with the learned potential PET-MAD, and partly relaxed in r²SCAN with the channel's inner planes held. The barriers use this stack's line-up, HSE06 edges for the channel, and dielectric-dependent PBE0 edges for the vibrating glass. The channel is two mirrored halves, whose backs are capped with hydrogen and face each other across a gap.", "check_against_measurements": {"summary": "Barriers for holes were compared with 18 photoemission values from three groups, mostly of simple oxides on GaN. A change of insulator within one group's values was 0.63 eV off, against 1.03 eV for predicting no change, but among the metal oxides alone it was hardly better than predicting no change. Barriers for electrons failed the same check (1.6 eV off, no better than no change), and oxynitrides, the interface's own dipole and the other properties are unchecked.", "properties": {"barrier for holes": {"bar": "missed, with an error in a change of 0.63 eV, where 0.5 was allowed and predicting no change gives 1.03", "least_change_taken_as_resolved": "0.65 eV"}}, "failed": {"barrier for electrons": "an error in a change of 1.63 eV, against a bar of 0.50 and 1.60 for predicting no change"}}, "known_limit": "Against 12 measured cases on GaN and SiC, ten of this method's conduction edges were within about 0.8 eV, as often high as low. MgO's was about 3 eV too low, and that of an oxide of Al and Ti 1.5 eV too high. So a change in the barrier for electrons between insulators was no better than predicting none.", "caveats": ["By our own rule, a cell is partly crystallised if its cations' strongest Bragg peak is over half a perfect crystal's. Glassy ones have 0.15 to 0.4 of it, and some lie between.", "The hybrid's gaps of these glasses can miss those of real films by about 2 eV either way. Silica's is 9.9 eV against a measured 8.9 (Afanas'ev and Stesmans, 2000), and MgO's barriers on GaN are 2.3 eV for holes and 0.1 for electrons, against a measured 1.2 and 2.8 (Supardan and colleagues, 2019)."], "against_photoemission": "This very pair wasn't compared. In the check's SiO₂ on GaN, the barrier for holes is within 0.1 eV of the median of 2 series of measurements (whose values span 1.2 eV). In the check's Si₃N₄ on GaN, the barrier for holes is 0.53 eV above one group's measured value. Nitrogen moves the valence edge, and this design may miss by another amount.", "quench_ps": 13.8, "partly_crystallised": false, "strongest_bragg_peak_of_the_cations": 0.209, "barriers_ev": {"electrons": 2.876, "holes": 0.398}, "r2scan_gap_at_one_k_point_ev": 0.973, "largest_force_left_ev_angstrom": 0.047, "structure_from_learned_potential": {"lattice_angstrom": [[9.567, 5.524, 0.0], [-9.567, 5.524, 0.0], [0.0, 0.0, 46.866]], "sites_fractional": [["Ga", 0.0058, 0.5152, 0.6001], ["Ga", 0.1766, 0.8482, 0.6039], ["Ga", 0.9984, 0.9999, 0.5967], ["Ga", 0.166, 0.3294, 0.5994], ["Ga", 0.334, 0.6688, 0.597], ["Ga", 0.3429, 0.1781, 0.5962], ["Ga", 0.5003, 0.5002, 0.5989], ["Ga", 0.6641, 0.8324, 0.5987], ["Ga", 0.5104, 0.0029, 0.6031], ["Ga", 0.6749, 0.3411, 0.5958], ["Ga", 0.8366, 0.672, 0.5977], ["Ga", 0.8374, 0.1743, 0.5943], ["N", 0.1725, 0.6807, 0.5854], ["N", 0.3434, 0.0069, 0.5881], ["N", 0.1659, 0.1643, 0.584], ["N", 0.3299, 0.4965, 0.5848], ["N", 0.5016, 0.8373, 0.5851], ["N", 0.5107, 0.3425, 0.5831], ["N", 0.6683, 0.6682, 0.5842], ["N", 0.8333, 0.0024, 0.5849], ["N", 0.6676, 0.1674, 0.5841], ["N", 0.8413, 0.5094, 0.5841], ["N", 0.0095, 0.8407, 0.5854], ["N", 0.0059, 0.3447, 0.5858], ["Ga", 0.1673, 0.6692, 0.5439], ["Ga", 0.3345, 0.9993, 0.5447], ["Ga", 0.1664, 0.1665, 0.5426], ["Ga", 0.333, 0.4992, 0.5434], ["Ga", 0.5005, 0.8347, 0.5436], ["Ga", 0.5018, 0.3355, 0.5423], ["Ga", 0.6667, 0.6662, 0.5432], ["Ga", 0.8328, 0.9991, 0.5427], ["Ga", 0.665, 0.1655, 0.5428], ["Ga", 0.8351, 0.5017, 0.5429], ["Ga", 0.0024, 0.8341, 0.5435], ["Ga", 0.0023, 0.3367, 0.5434], ["N", 0.0, 0.5, 0.5296], ["N", 0.1667, 0.8333, 0.5296], ["N", 0.0, 0.0, 0.5296], ["N", 0.1667, 0.3333, 0.5296], ["N", 0.3333, 0.6667, 0.5296], ["N", 0.3333, 0.1667, 0.5296], ["N", 0.5, 0.5, 0.5296], ["N", 0.6667, 0.8333, 0.5296], ["N", 0.5, 0.0, 0.5296], ["N", 0.6667, 0.3333, 0.5296], ["N", 0.8333, 0.6667, 0.5296], ["N", 0.8333, 0.1667, 0.5296], ["Ga", 0.0, 0.5, 0.4878], ["Ga", 0.1667, 0.8333, 0.4878], ["Ga", 0.0, 0.0, 0.4878], ["Ga", 0.1667, 0.3333, 0.4878], ["Ga", 0.3333, 0.6667, 0.4878], ["Ga", 0.3333, 0.1667, 0.4878], ["Ga", 0.5, 0.5, 0.4878], ["Ga", 0.6667, 0.8333, 0.4878], ["Ga", 0.5, 0.0, 0.4878], ["Ga", 0.6667, 0.3333, 0.4878], ["Ga", 0.8333, 0.6667, 0.4878], ["Ga", 0.8333, 0.1667, 0.4878], ["N", 0.1667, 0.6667, 0.4742], ["N", 0.3333, 1.0, 0.4742], ["N", 0.1667, 0.1667, 0.4742], ["N", 0.3333, 0.5, 0.4742], ["N", 0.5, 0.8333, 0.4742], ["N", 0.5, 0.3333, 0.4742], ["N", 0.6667, 0.6667, 0.4742], ["N", 0.8333, 1.0, 0.4742], ["N", 0.6667, 0.1667, 0.4742], ["N", 0.8333, 0.5, 0.4742], ["N", 0.0, 0.8333, 0.4742], ["N", 1.0, 0.3333, 0.4742], ["Ga", 0.1667, 0.6667, 0.4324], ["Ga", 0.3333, 1.0, 0.4324], ["Ga", 0.1667, 0.1667, 0.4324], ["Ga", 0.3333, 0.5, 0.4324], ["Ga", 0.5, 0.8333, 0.4324], ["Ga", 0.5, 0.3333, 0.4324], ["Ga", 0.6667, 0.6667, 0.4324], ["Ga", 0.8333, 1.0, 0.4324], ["Ga", 0.6667, 0.1667, 0.4324], ["Ga", 0.8333, 0.5, 0.4324], ["Ga", 0.0, 0.8333, 0.4324], ["Ga", 1.0, 0.3333, 0.4324], ["N", 0.0, 0.5, 0.4188], ["N", 0.1667, 0.8333, 0.4188], ["N", 0.0, 0.0, 0.4188], ["N", 0.1667, 0.3333, 0.4188], ["N", 0.3333, 0.6667, 0.4188], ["N", 0.3333, 0.1667, 0.4188], ["N", 0.5, 0.5, 0.4188], ["N", 0.6667, 0.8333, 0.4188], ["N", 0.5, 0.0, 0.4188], ["N", 0.6667, 0.3333, 0.4188], ["N", 0.8333, 0.6667, 0.4188], ["N", 0.8333, 0.1667, 0.4188], ["Ga", 0.0, 0.5, 0.377], ["Ga", 0.1667, 0.8333, 0.377], ["Ga", 0.0, 0.0, 0.377], ["Ga", 0.1667, 0.3333, 0.377], ["Ga", 0.3333, 0.6667, 0.377], ["Ga", 0.3333, 0.1667, 0.377], ["Ga", 0.5, 0.5, 0.377], ["Ga", 0.6667, 0.8333, 0.377], ["Ga", 0.5, 0.0, 0.377], ["Ga", 0.6667, 0.3333, 0.377], ["Ga", 0.8333, 0.6667, 0.377], ["Ga", 0.8333, 0.1667, 0.377], ["N", 0.1667, 0.6667, 0.3633], ["N", 0.3333, 1.0, 0.3633], ["N", 0.1667, 0.1667, 0.3633], ["N", 0.3333, 0.5, 0.3633], ["N", 0.5, 0.8333, 0.3633], ["N", 0.5, 0.3333, 0.3633], ["N", 0.6667, 0.6667, 0.3633], ["N", 0.8333, 1.0, 0.3633], ["N", 0.6667, 0.1667, 0.3633], ["N", 0.8333, 0.5, 0.3633], ["N", 0.0, 0.8333, 0.3633], ["N", 1.0, 0.3333, 0.3633], ["H", 0.3333, 1.0, 0.3416], ["H", 0.1667, 0.1667, 0.3416], ["H", 0.3333, 0.5, 0.3416], ["H", 0.5, 0.8333, 0.3416], ["H", 0.6667, 0.6667, 0.3416], ["H", 0.6667, 0.1667, 0.3416], ["H", 0.8333, 0.5, 0.3416], ["H", 0.0, 0.8333, 0.3416], ["H", 1.0, 0.3333, 0.3416], ["Ga", 0.9954, 0.4923, 0.0038], ["Ga", 0.1634, 0.8238, 0.9967], ["Ga", 0.0024, 0.0019, 1.0], ["Ga", 0.1673, 0.3341, 0.0016], ["Ga", 0.3358, 0.6702, 0.0046], ["Ga", 0.3308, 0.1651, 0.9997], ["Ga", 0.5044, 0.5031, 0.9995], ["Ga", 0.6707, 0.8385, 0.9967], ["Ga", 0.5008, 0.0071, 0.0015], ["Ga", 0.6664, 0.3298, 0.0013], ["Ga", 0.8342, 0.6658, 0.0025], ["Ga", 0.8336, 0.1648, 0.9985], ["N", 0.1667, 0.6635, 0.0143], ["N", 0.3245, 0.9928, 0.0132], ["N", 0.1676, 0.1679, 0.0141], ["N", 0.3376, 0.5032, 0.0133], ["N", 0.5033, 0.8376, 0.0125], ["N", 0.4971, 0.3315, 0.0137], ["N", 0.6704, 0.6734, 0.0134], ["N", 0.8347, 0.9994, 0.0133], ["N", 0.6728, 0.1681, 0.0147], ["N", 0.8311, 0.5001, 0.0158], ["N", 0.0029, 0.8328, 0.0123], ["N", 0.999, 0.3277, 0.0155], ["Ga", 0.1663, 0.6672, 0.0562], ["Ga", 0.3313, 0.9987, 0.055], ["Ga", 0.1669, 0.1664, 0.0556], ["Ga", 0.3342, 0.4995, 0.0559], ["Ga", 0.5024, 0.8352, 0.0555], ["Ga", 0.4994, 0.3328, 0.0552], ["Ga", 0.6673, 0.6684, 0.0552], ["Ga", 0.8334, 0.0002, 0.0548], ["Ga", 0.6688, 0.1676, 0.0558], ["Ga", 0.8323, 0.4997, 0.0566], ["Ga", 0.0012, 0.8338, 0.055], ["Ga", 0.999, 0.3313, 0.0562], ["N", 0.0, 0.5, 0.0691], ["N", 0.1667, 0.8333, 0.0691], ["N", 0.0, 0.0, 0.0691], ["N", 0.1667, 0.3333, 0.0691], ["N", 0.3333, 0.6667, 0.0691], ["N", 0.3333, 0.1667, 0.0691], ["N", 0.5, 0.5, 0.0691], ["N", 0.6667, 0.8333, 0.0691], ["N", 0.5, 0.0, 0.0691], ["N", 0.6667, 0.3333, 0.0691], ["N", 0.8333, 0.6667, 0.0691], ["N", 0.8333, 0.1667, 0.0691], ["Ga", 0.0, 0.5, 0.1108], ["Ga", 0.1667, 0.8333, 0.1108], ["Ga", 0.0, 0.0, 0.1108], ["Ga", 0.1667, 0.3333, 0.1108], ["Ga", 0.3333, 0.6667, 0.1108], ["Ga", 0.3333, 0.1667, 0.1108], ["Ga", 0.5, 0.5, 0.1108], ["Ga", 0.6667, 0.8333, 0.1108], ["Ga", 0.5, 0.0, 0.1108], ["Ga", 0.6667, 0.3333, 0.1108], ["Ga", 0.8333, 0.6667, 0.1108], ["Ga", 0.8333, 0.1667, 0.1108], ["N", 0.1667, 0.6667, 0.1245], ["N", 0.3333, 1.0, 0.1245], ["N", 0.1667, 0.1667, 0.1245], ["N", 0.3333, 0.5, 0.1245], ["N", 0.5, 0.8333, 0.1245], ["N", 0.5, 0.3333, 0.1245], ["N", 0.6667, 0.6667, 0.1245], ["N", 0.8333, 1.0, 0.1245], ["N", 0.6667, 0.1667, 0.1245], ["N", 0.8333, 0.5, 0.1245], ["N", 0.0, 0.8333, 0.1245], ["N", 1.0, 0.3333, 0.1245], ["Ga", 0.1667, 0.6667, 0.1662], ["Ga", 0.3333, 1.0, 0.1662], ["Ga", 0.1667, 0.1667, 0.1662], ["Ga", 0.3333, 0.5, 0.1662], ["Ga", 0.5, 0.8333, 0.1662], ["Ga", 0.5, 0.3333, 0.1662], ["Ga", 0.6667, 0.6667, 0.1662], ["Ga", 0.8333, 1.0, 0.1662], ["Ga", 0.6667, 0.1667, 0.1662], ["Ga", 0.8333, 0.5, 0.1662], ["Ga", 0.0, 0.8333, 0.1662], ["Ga", 1.0, 0.3333, 0.1662], ["N", 0.0, 0.5, 0.1799], ["N", 0.1667, 0.8333, 0.1799], ["N", 0.0, 0.0, 0.1799], ["N", 0.1667, 0.3333, 0.1799], ["N", 0.3333, 0.6667, 0.1799], ["N", 0.3333, 0.1667, 0.1799], ["N", 0.5, 0.5, 0.1799], ["N", 0.6667, 0.8333, 0.1799], ["N", 0.5, 0.0, 0.1799], ["N", 0.6667, 0.3333, 0.1799], ["N", 0.8333, 0.6667, 0.1799], ["N", 0.8333, 0.1667, 0.1799], ["Ga", 0.0, 0.5, 0.2217], ["Ga", 0.1667, 0.8333, 0.2217], ["Ga", 0.0, 0.0, 0.2217], ["Ga", 0.1667, 0.3333, 0.2217], ["Ga", 0.3333, 0.6667, 0.2217], ["Ga", 0.3333, 0.1667, 0.2217], ["Ga", 0.5, 0.5, 0.2217], ["Ga", 0.6667, 0.8333, 0.2217], ["Ga", 0.5, 0.0, 0.2217], ["Ga", 0.6667, 0.3333, 0.2217], ["Ga", 0.8333, 0.6667, 0.2217], ["Ga", 0.8333, 0.1667, 0.2217], ["N", 0.1667, 0.6667, 0.2353], ["N", 0.3333, 1.0, 0.2353], ["N", 0.1667, 0.1667, 0.2353], ["N", 0.3333, 0.5, 0.2353], ["N", 0.5, 0.8333, 0.2353], ["N", 0.5, 0.3333, 0.2353], ["N", 0.6667, 0.6667, 0.2353], ["N", 0.8333, 1.0, 0.2353], ["N", 0.6667, 0.1667, 0.2353], ["N", 0.8333, 0.5, 0.2353], ["N", 0.0, 0.8333, 0.2353], ["N", 1.0, 0.3333, 0.2353], ["H", 0.3333, 1.0, 0.2571], ["H", 0.1667, 0.1667, 0.2571], ["H", 0.3333, 0.5, 0.2571], ["H", 0.5, 0.8333, 0.2571], ["H", 0.6667, 0.6667, 0.2571], ["H", 0.6667, 0.1667, 0.2571], ["H", 0.8333, 0.5, 0.2571], ["H", 0.0, 0.8333, 0.2571], ["H", 1.0, 0.3333, 0.2571], ["Si", 0.9819, 0.9132, 0.7917], ["N", 0.1486, 0.351, 0.962], ["N", 0.0585, 0.0757, 0.8086], ["N", 0.5292, 0.1918, 0.913], ["N", 0.6889, 0.2621, 0.7395], ["O", 0.2629, 0.5067, 0.7325], ["O", 0.9618, 0.864, 0.8741], ["Si", 0.0038, 0.7046, 0.6534], ["N", 0.4247, 0.7257, 0.8623], ["N", 0.3885, 0.9931, 0.752], ["Si", 0.2933, 0.2794, 0.8905], ["N", 0.2001, 0.7881, 0.8433], ["Si", 0.4262, 0.1099, 0.9432], ["O", 0.8398, 0.5957, 0.8502], ["O", 0.6384, 0.7614, 0.7362], ["N", 0.1857, 0.5319, 0.6868], ["Si", 0.2649, 0.9449, 0.7775], ["O", 0.0333, 0.5528, 0.8107], ["N", 0.7951, 0.0625, 0.8161], ["O", 0.8375, 0.6953, 0.7368], ["N", 0.1682, 0.917, 0.7109], ["Si", 0.2646, 0.2523, 0.6546], ["Si", 0.5679, 0.0158, 0.6799], ["Si", 0.7225, 0.7113, 0.7579], ["N", 0.686, 0.2022, 0.6839], ["Si", 0.8555, 0.0603, 0.7101], ["Si", 0.3175, 0.7816, 0.8685], ["O", 0.9882, 0.4485, 0.7335], ["Si", 0.5897, 0.3437, 0.8939], ["Si", 0.5074, 0.4147, 0.759], ["Si", 0.068, 0.5425, 0.8962], ["N", 0.2995, 0.0296, 0.8087], ["O", 0.534, 0.6901, 0.9169], ["N", 0.4097, 0.9713, 0.8674], ["N", 0.4494, 0.3195, 0.8731], ["N", 0.0718, 0.4088, 0.9161], ["O", 0.8734, 0.2929, 0.7802], ["Si", 0.226, 0.1262, 0.8199], ["Si", 0.0986, 0.7211, 0.8135], ["Si", 0.5426, 0.1681, 0.7626], ["O", 0.9537, 0.155, 0.6841], ["Si", 0.8414, 0.4445, 0.8528], ["Si", 0.1006, 0.0042, 0.7289], ["Si", 0.9769, 0.6067, 0.9482], ["N", 0.4781, 0.6559, 0.6873], ["O", 0.8405, 0.6267, 0.9591], ["O", 0.9774, 0.1076, 0.8612], ["N", 0.3468, 0.4124, 0.9161], ["Si", 0.8883, 0.762, 0.8453], ["O", 0.2225, 0.7199, 0.7287], ["Si", 0.6759, 0.4945, 0.9501], ["Si", 0.3927, 0.3868, 0.8457], ["O", 0.2213, 0.0678, 0.8531], ["Si", 0.0988, 0.4743, 0.8304], ["N", 0.9912, 0.7947, 0.8146], ["N", 0.9636, 0.4642, 0.9646], ["O", 0.4288, 0.4106, 0.7285], ["N", 0.6158, 0.5622, 0.7733], ["O", 0.9461, 0.985, 0.7221], ["Si", 0.4752, 0.0243, 0.9003], ["Si", 0.5499, 0.8282, 0.9333], ["Si", 0.2461, 0.9725, 0.6768], ["O", 0.2645, 0.5543, 0.822], ["N", 0.5523, 0.5348, 0.961], ["N", 0.3405, 0.6639, 0.6378], ["O", 0.4788, 0.5198, 0.6373], ["N", 0.3945, 0.9475, 0.6905], ["Si", 0.3434, 0.2563, 0.7085], ["O", 0.7235, 0.342, 0.6332], ["Si", 0.5138, 0.5405, 0.9259], ["N", 0.7632, 0.7503, 0.6867], ["O", 0.9547, 0.5705, 0.9142], ["O", 0.7275, 0.3645, 0.8777], ["Si", 0.8193, 0.6441, 0.7035], ["O", 0.3909, 0.7673, 0.9494], ["Si", 0.8518, 0.017, 0.945], ["O", 0.2442, 0.3397, 0.8636], ["N", 0.221, 0.7008, 0.9004], ["Si", 0.4896, 0.6605, 0.6499], ["Si", 0.1478, 0.5531, 0.7222], ["Si", 0.3297, 0.5148, 0.7005], ["O", 0.6642, 0.3565, 0.9629], ["N", 0.0416, 0.5781, 0.6401], ["O", 0.8723, 0.9973, 0.9108], ["N", 0.8632, 0.1719, 0.9566], ["O", 0.3323, 0.2913, 0.8174], ["O", 0.489, 0.5452, 0.8367], ["Si", 0.7086, 0.2064, 0.6481], ["Si", 0.3026, 0.8891, 0.7223], ["O", 0.1018, 0.9464, 0.7643], ["Si", 0.9655, 0.1457, 0.6506], ["O", 0.7826, 0.3185, 0.8286], ["O", 0.5523, 0.7776, 0.8097], ["O", 0.9248, 0.9809, 0.6416], ["N", 0.1311, 0.7527, 0.957], ["Si", 0.7216, 0.8759, 0.8109], ["N", 0.1523, 0.1277, 0.9061], ["N", 0.8125, 0.8541, 0.7816], ["O", 0.1888, 0.78, 0.7841], ["O", 0.4821, 0.2396, 0.7057], ["O", 0.7215, 0.4724, 0.7015], ["N", 0.2541, 0.1313, 0.678], ["O", 0.5662, 0.9489, 0.9106], ["N", 0.0011, 0.0146, 0.9589], ["O", 0.5139, 0.0826, 0.9667], ["N", 0.4675, 0.26, 0.7695], ["Si", 0.1541, 0.0979, 0.942], ["O", 0.0365, 0.309, 0.8239], ["O", 0.3127, 0.3668, 0.6845], ["O", 0.8728, 0.169, 0.7343], ["O", 0.3707, 0.2595, 0.631], ["O", 0.7775, 0.8148, 0.8372], ["N", 0.1611, 0.8617, 0.6478], ["N", 0.689, 0.8863, 0.9567], ["O", 0.2146, 0.1694, 0.7314], ["Si", 0.9676, 0.1412, 0.8278], ["Si", 0.4338, 0.6584, 0.8324], ["Si", 0.1886, 0.5977, 0.6549], ["N", 0.0131, 0.4834, 0.8623], ["Si", 0.6345, 0.7781, 0.7023], ["Si", 0.2641, 0.7909, 0.9331], ["Si", 0.9872, 0.0153, 0.8867], ["O", 0.962, 0.6725, 0.6873], ["N", 0.6314, 0.4884, 0.9147], ["Si", 0.9869, 0.3391, 0.95], ["Si", 0.2103, 0.4095, 0.9303], ["O", 0.852, 0.1891, 0.6366], ["N", 0.5715, 0.04, 0.6424], ["Si", 0.7973, 0.8022, 0.6516], ["Si", 0.6497, 0.3033, 0.7066], ["O", 0.6079, 0.1241, 0.7901], ["N", 0.6792, 0.9528, 0.6968], ["N", 0.3073, 0.1509, 0.9582], ["N", 0.1279, 0.2595, 0.6387], ["Si", 0.8579, 0.2984, 0.7463], ["N", 0.3356, 0.9587, 0.9238], ["Si", 0.7613, 0.198, 0.8049], ["N", 0.6495, 0.796, 0.6387], ["N", 0.8655, 0.7075, 0.6372], ["Si", 0.2897, 0.9682, 0.8443]]}, "structure_after_r2scan": {"lattice_angstrom": [[9.567, 5.524, 0.0], [-9.567, 5.524, 0.0], [0.0, 0.0, 46.866]], "sites_fractional": [["Ga", 0.0028, 0.5097, 0.6006], ["Ga", 0.1722, 0.8426, 0.6042], ["Ga", 0.9957, 0.9959, 0.5968], ["Ga", 0.1622, 0.3238, 0.5993], ["Ga", 0.3295, 0.6629, 0.5979], ["Ga", 0.3389, 0.1727, 0.596], ["Ga", 0.4975, 0.4959, 0.5988], ["Ga", 0.6591, 0.8265, 0.5994], ["Ga", 0.5062, 0.9979, 0.603], ["Ga", 0.6716, 0.3364, 0.5961], ["Ga", 0.8332, 0.6673, 0.5977], ["Ga", 0.8337, 0.1697, 0.5947], ["N", 0.169, 0.6757, 0.5858], ["N", 0.3394, 0.0018, 0.5879], ["N", 0.1631, 0.1603, 0.5836], ["N", 0.3271, 0.4922, 0.5848], ["N", 0.4975, 0.8318, 0.5854], ["N", 0.5076, 0.3382, 0.5832], ["N", 0.6655, 0.6643, 0.5842], ["N", 0.8294, 0.9976, 0.5851], ["N", 0.6647, 0.1633, 0.584], ["N", 0.8388, 0.5046, 0.5843], ["N", 0.0061, 0.8365, 0.5854], ["N", 0.0026, 0.3399, 0.5858], ["Ga", 0.167, 0.6688, 0.5442], ["Ga", 0.3339, 0.9984, 0.5448], ["Ga", 0.1661, 0.1661, 0.5426], ["Ga", 0.3326, 0.4989, 0.5435], ["Ga", 0.4998, 0.8338, 0.5439], ["Ga", 0.5016, 0.3352, 0.5425], ["Ga", 0.6663, 0.666, 0.5433], ["Ga", 0.8322, 0.9986, 0.543], ["Ga", 0.6648, 0.1652, 0.5429], ["Ga", 0.8349, 0.5012, 0.5431], ["Ga", 0.0021, 0.8338, 0.5436], ["Ga", 0.0019, 0.3362, 0.5436], ["N", 0.0, 0.5, 0.5296], ["N", 0.1667, 0.8333, 0.5296], ["N", 0.0, 0.0, 0.5296], ["N", 0.1667, 0.3333, 0.5296], ["N", 0.3333, 0.6667, 0.5296], ["N", 0.3333, 0.1667, 0.5296], ["N", 0.5, 0.5, 0.5296], ["N", 0.6667, 0.8333, 0.5296], ["N", 0.5, 0.0, 0.5296], ["N", 0.6667, 0.3333, 0.5296], ["N", 0.8333, 0.6667, 0.5296], ["N", 0.8333, 0.1667, 0.5296], ["Ga", 0.0, 0.5, 0.4878], ["Ga", 0.1667, 0.8333, 0.4878], ["Ga", 0.0, 0.0, 0.4878], ["Ga", 0.1667, 0.3333, 0.4878], ["Ga", 0.3333, 0.6667, 0.4878], ["Ga", 0.3333, 0.1667, 0.4878], ["Ga", 0.5, 0.5, 0.4878], ["Ga", 0.6667, 0.8333, 0.4878], ["Ga", 0.5, 0.0, 0.4878], ["Ga", 0.6667, 0.3333, 0.4878], ["Ga", 0.8333, 0.6667, 0.4878], ["Ga", 0.8333, 0.1667, 0.4878], ["N", 0.1667, 0.6667, 0.4742], ["N", 0.3333, 1.0, 0.4742], ["N", 0.1667, 0.1667, 0.4742], ["N", 0.3333, 0.5, 0.4742], ["N", 0.5, 0.8333, 0.4742], ["N", 0.5, 0.3333, 0.4742], ["N", 0.6667, 0.6667, 0.4742], ["N", 0.8333, 1.0, 0.4742], ["N", 0.6667, 0.1667, 0.4742], ["N", 0.8333, 0.5, 0.4742], ["N", 0.0, 0.8333, 0.4742], ["N", 1.0, 0.3333, 0.4742], ["Ga", 0.1667, 0.6667, 0.4324], ["Ga", 0.3333, 1.0, 0.4324], ["Ga", 0.1667, 0.1667, 0.4324], ["Ga", 0.3333, 0.5, 0.4324], ["Ga", 0.5, 0.8333, 0.4324], ["Ga", 0.5, 0.3333, 0.4324], ["Ga", 0.6667, 0.6667, 0.4324], ["Ga", 0.8333, 1.0, 0.4324], ["Ga", 0.6667, 0.1667, 0.4324], ["Ga", 0.8333, 0.5, 0.4324], ["Ga", 0.0, 0.8333, 0.4324], ["Ga", 1.0, 0.3333, 0.4324], ["N", 0.0, 0.5, 0.4188], ["N", 0.1667, 0.8333, 0.4188], ["N", 0.0, 0.0, 0.4188], ["N", 0.1667, 0.3333, 0.4188], ["N", 0.3333, 0.6667, 0.4188], ["N", 0.3333, 0.1667, 0.4188], ["N", 0.5, 0.5, 0.4188], ["N", 0.6667, 0.8333, 0.4188], ["N", 0.5, 0.0, 0.4188], ["N", 0.6667, 0.3333, 0.4188], ["N", 0.8333, 0.6667, 0.4188], ["N", 0.8333, 0.1667, 0.4188], ["Ga", 0.0, 0.5, 0.377], ["Ga", 0.1667, 0.8333, 0.377], ["Ga", 0.0, 0.0, 0.377], ["Ga", 0.1667, 0.3333, 0.377], ["Ga", 0.3333, 0.6667, 0.377], ["Ga", 0.3333, 0.1667, 0.377], ["Ga", 0.5, 0.5, 0.377], ["Ga", 0.6667, 0.8333, 0.377], ["Ga", 0.5, 0.0, 0.377], ["Ga", 0.6667, 0.3333, 0.377], ["Ga", 0.8333, 0.6667, 0.377], ["Ga", 0.8333, 0.1667, 0.377], ["N", 0.1667, 0.6667, 0.3633], ["N", 0.3333, 1.0, 0.3633], ["N", 0.1667, 0.1667, 0.3633], ["N", 0.3333, 0.5, 0.3633], ["N", 0.5, 0.8333, 0.3633], ["N", 0.5, 0.3333, 0.3633], ["N", 0.6667, 0.6667, 0.3633], ["N", 0.8333, 1.0, 0.3633], ["N", 0.6667, 0.1667, 0.3633], ["N", 0.8333, 0.5, 0.3633], ["N", 0.0, 0.8333, 0.3633], ["N", 1.0, 0.3333, 0.3633], ["H", 0.3333, 1.0, 0.3416], ["H", 0.1667, 0.1667, 0.3416], ["H", 0.3333, 0.5, 0.3416], ["H", 0.5, 0.8333, 0.3416], ["H", 0.6667, 0.6667, 0.3416], ["H", 0.6667, 0.1667, 0.3416], ["H", 0.8333, 0.5, 0.3416], ["H", 0.0, 0.8333, 0.3416], ["H", 1.0, 0.3333, 0.3416], ["Ga", 0.9927, 0.4905, 0.0035], ["Ga", 0.1595, 0.8211, 0.9966], ["Ga", 0.9989, 0.0001, 0.9996], ["Ga", 0.1646, 0.3332, 0.0011], ["Ga", 0.3337, 0.6699, 0.0027], ["Ga", 0.3272, 0.1625, 0.9992], ["Ga", 0.501, 0.5012, 0.9993], ["Ga", 0.6675, 0.8373, 0.9966], ["Ga", 0.4978, 0.0059, 0.0013], ["Ga", 0.6636, 0.3289, 0.0009], ["Ga", 0.8307, 0.6638, 0.0021], ["Ga", 0.8314, 0.1634, 0.9984], ["N", 0.1646, 0.6618, 0.014], ["N", 0.3213, 0.9909, 0.0132], ["N", 0.1647, 0.1665, 0.0139], ["N", 0.3351, 0.503, 0.0131], ["N", 0.5007, 0.8365, 0.0125], ["N", 0.494, 0.3296, 0.0136], ["N", 0.6677, 0.6717, 0.0133], ["N", 0.8318, 0.9979, 0.0133], ["N", 0.6703, 0.1674, 0.0145], ["N", 0.8285, 0.499, 0.0157], ["N", 0.9998, 0.8312, 0.0122], ["N", 0.9965, 0.3264, 0.0154], ["Ga", 0.1665, 0.667, 0.0558], ["Ga", 0.3308, 0.9986, 0.0548], ["Ga", 0.1667, 0.1665, 0.0553], ["Ga", 0.3338, 0.4999, 0.0555], ["Ga", 0.5016, 0.8347, 0.0552], ["Ga", 0.4989, 0.3325, 0.055], ["Ga", 0.667, 0.6682, 0.055], ["Ga", 0.833, 0.0001, 0.0547], ["Ga", 0.6686, 0.1676, 0.0556], ["Ga", 0.832, 0.4996, 0.0564], ["Ga", 0.0008, 0.8335, 0.0548], ["Ga", 0.9988, 0.3312, 0.0561], ["N", 0.0, 0.5, 0.0691], ["N", 0.1667, 0.8333, 0.0691], ["N", 0.0, 0.0, 0.0691], ["N", 0.1667, 0.3333, 0.0691], ["N", 0.3333, 0.6667, 0.0691], ["N", 0.3333, 0.1667, 0.0691], ["N", 0.5, 0.5, 0.0691], ["N", 0.6667, 0.8333, 0.0691], ["N", 0.5, 0.0, 0.0691], ["N", 0.6667, 0.3333, 0.0691], ["N", 0.8333, 0.6667, 0.0691], ["N", 0.8333, 0.1667, 0.0691], ["Ga", 0.0, 0.5, 0.1108], ["Ga", 0.1667, 0.8333, 0.1108], ["Ga", 0.0, 0.0, 0.1108], ["Ga", 0.1667, 0.3333, 0.1108], ["Ga", 0.3333, 0.6667, 0.1108], ["Ga", 0.3333, 0.1667, 0.1108], ["Ga", 0.5, 0.5, 0.1108], ["Ga", 0.6667, 0.8333, 0.1108], ["Ga", 0.5, 0.0, 0.1108], ["Ga", 0.6667, 0.3333, 0.1108], ["Ga", 0.8333, 0.6667, 0.1108], ["Ga", 0.8333, 0.1667, 0.1108], ["N", 0.1667, 0.6667, 0.1245], ["N", 0.3333, 1.0, 0.1245], ["N", 0.1667, 0.1667, 0.1245], ["N", 0.3333, 0.5, 0.1245], ["N", 0.5, 0.8333, 0.1245], ["N", 0.5, 0.3333, 0.1245], ["N", 0.6667, 0.6667, 0.1245], ["N", 0.8333, 1.0, 0.1245], ["N", 0.6667, 0.1667, 0.1245], ["N", 0.8333, 0.5, 0.1245], ["N", 0.0, 0.8333, 0.1245], ["N", 1.0, 0.3333, 0.1245], ["Ga", 0.1667, 0.6667, 0.1662], ["Ga", 0.3333, 1.0, 0.1662], ["Ga", 0.1667, 0.1667, 0.1662], ["Ga", 0.3333, 0.5, 0.1662], ["Ga", 0.5, 0.8333, 0.1662], ["Ga", 0.5, 0.3333, 0.1662], ["Ga", 0.6667, 0.6667, 0.1662], ["Ga", 0.8333, 1.0, 0.1662], ["Ga", 0.6667, 0.1667, 0.1662], ["Ga", 0.8333, 0.5, 0.1662], ["Ga", 0.0, 0.8333, 0.1662], ["Ga", 1.0, 0.3333, 0.1662], ["N", 0.0, 0.5, 0.1799], ["N", 0.1667, 0.8333, 0.1799], ["N", 0.0, 0.0, 0.1799], ["N", 0.1667, 0.3333, 0.1799], ["N", 0.3333, 0.6667, 0.1799], ["N", 0.3333, 0.1667, 0.1799], ["N", 0.5, 0.5, 0.1799], ["N", 0.6667, 0.8333, 0.1799], ["N", 0.5, 0.0, 0.1799], ["N", 0.6667, 0.3333, 0.1799], ["N", 0.8333, 0.6667, 0.1799], ["N", 0.8333, 0.1667, 0.1799], ["Ga", 0.0, 0.5, 0.2217], ["Ga", 0.1667, 0.8333, 0.2217], ["Ga", 0.0, 0.0, 0.2217], ["Ga", 0.1667, 0.3333, 0.2217], ["Ga", 0.3333, 0.6667, 0.2217], ["Ga", 0.3333, 0.1667, 0.2217], ["Ga", 0.5, 0.5, 0.2217], ["Ga", 0.6667, 0.8333, 0.2217], ["Ga", 0.5, 0.0, 0.2217], ["Ga", 0.6667, 0.3333, 0.2217], ["Ga", 0.8333, 0.6667, 0.2217], ["Ga", 0.8333, 0.1667, 0.2217], ["N", 0.1667, 0.6667, 0.2353], ["N", 0.3333, 1.0, 0.2353], ["N", 0.1667, 0.1667, 0.2353], ["N", 0.3333, 0.5, 0.2353], ["N", 0.5, 0.8333, 0.2353], ["N", 0.5, 0.3333, 0.2353], ["N", 0.6667, 0.6667, 0.2353], ["N", 0.8333, 1.0, 0.2353], ["N", 0.6667, 0.1667, 0.2353], ["N", 0.8333, 0.5, 0.2353], ["N", 0.0, 0.8333, 0.2353], ["N", 1.0, 0.3333, 0.2353], ["H", 0.3333, 1.0, 0.2571], ["H", 0.1667, 0.1667, 0.2571], ["H", 0.3333, 0.5, 0.2571], ["H", 0.5, 0.8333, 0.2571], ["H", 0.6667, 0.6667, 0.2571], ["H", 0.6667, 0.1667, 0.2571], ["H", 0.8333, 0.5, 0.2571], ["H", 0.0, 0.8333, 0.2571], ["H", 1.0, 0.3333, 0.2571], ["Si", 0.9692, 0.9039, 0.7914], ["N", 0.144, 0.3532, 0.962], ["N", 0.0459, 0.0666, 0.8083], ["N", 0.5195, 0.1854, 0.9125], ["N", 0.6765, 0.2527, 0.7394], ["O", 0.2525, 0.4961, 0.7347], ["O", 0.9484, 0.8548, 0.8741], ["Si", 0.9958, 0.6916, 0.6536], ["N", 0.4083, 0.7121, 0.8628], ["N", 0.3769, 0.9816, 0.752], ["Si", 0.2837, 0.2722, 0.8899], ["N", 0.1877, 0.7803, 0.8432], ["Si", 0.4191, 0.1046, 0.9428], ["O", 0.8276, 0.5871, 0.8502], ["O", 0.6287, 0.7517, 0.7361], ["N", 0.1813, 0.5163, 0.6881], ["Si", 0.2532, 0.9349, 0.7774], ["O", 0.019, 0.5436, 0.8107], ["N", 0.7818, 0.0531, 0.8158], ["O", 0.8247, 0.6813, 0.7372], ["N", 0.1581, 0.9059, 0.7109], ["Si", 0.2536, 0.2383, 0.6543], ["Si", 0.5576, 0.0046, 0.68], ["Si", 0.7097, 0.6997, 0.7579], ["N", 0.675, 0.1911, 0.684], ["Si", 0.844, 0.0484, 0.7101], ["Si", 0.3045, 0.7722, 0.8682], ["O", 0.9772, 0.4356, 0.7332], ["Si", 0.58, 0.3374, 0.8933], ["Si", 0.4914, 0.4072, 0.758], ["Si", 0.057, 0.535, 0.8961], ["N", 0.2872, 0.0209, 0.8085], ["O", 0.524, 0.684, 0.9172], ["N", 0.3975, 0.9625, 0.8673], ["N", 0.4399, 0.3135, 0.8726], ["N", 0.0623, 0.4021, 0.9158], ["O", 0.8607, 0.282, 0.78], ["Si", 0.2138, 0.1178, 0.8195], ["Si", 0.0853, 0.7122, 0.8135], ["Si", 0.5289, 0.1597, 0.762], ["O", 0.9438, 0.1441, 0.6843], ["Si", 0.8307, 0.4366, 0.8523], ["Si", 0.0893, 0.9925, 0.7287], ["Si", 0.9688, 0.6022, 0.948], ["N", 0.4707, 0.6394, 0.688], ["O", 0.8329, 0.6229, 0.9591], ["O", 0.9653, 0.0993, 0.8608], ["N", 0.3383, 0.4046, 0.916], ["Si", 0.8754, 0.7532, 0.8451], ["O", 0.2101, 0.707, 0.7287], ["Si", 0.6683, 0.4906, 0.9495], ["Si", 0.3816, 0.3793, 0.8451], ["O", 0.2098, 0.0599, 0.8529], ["Si", 0.0866, 0.4658, 0.8301], ["N", 0.9779, 0.7856, 0.8145], ["N", 0.9561, 0.4607, 0.9645], ["O", 0.4122, 0.406, 0.7265], ["N", 0.5978, 0.5519, 0.7732], ["O", 0.9351, 0.9738, 0.7222], ["Si", 0.4653, 0.0174, 0.8999], ["Si", 0.5412, 0.8225, 0.9334], ["Si", 0.236, 0.9581, 0.6768], ["O", 0.2519, 0.5465, 0.8213], ["N", 0.5451, 0.5309, 0.9607], ["N", 0.3312, 0.646, 0.6385], ["O", 0.4748, 0.5068, 0.6373], ["N", 0.3838, 0.9351, 0.6906], ["Si", 0.329, 0.2403, 0.707], ["O", 0.7147, 0.3326, 0.6335], ["Si", 0.5047, 0.534, 0.9254], ["N", 0.7564, 0.7406, 0.6869], ["O", 0.9441, 0.5633, 0.9142], ["O", 0.7177, 0.3569, 0.8775], ["Si", 0.8105, 0.6335, 0.7037], ["O", 0.3818, 0.7606, 0.9501], ["Si", 0.8449, 0.0131, 0.9447], ["O", 0.2342, 0.3337, 0.8635], ["N", 0.2094, 0.6937, 0.9007], ["Si", 0.4806, 0.6439, 0.6507], ["Si", 0.139, 0.5397, 0.7225], ["Si", 0.3295, 0.4964, 0.7042], ["O", 0.6578, 0.3538, 0.9626], ["N", 0.035, 0.5646, 0.6409], ["O", 0.8636, 0.992, 0.9106], ["N", 0.8591, 0.1686, 0.9568], ["O", 0.3204, 0.2828, 0.8171], ["O", 0.4771, 0.5377, 0.8362], ["Si", 0.6994, 0.1971, 0.6484], ["Si", 0.2913, 0.876, 0.7225], ["O", 0.0908, 0.9373, 0.7642], ["Si", 0.9557, 0.1347, 0.6508], ["O", 0.7712, 0.3099, 0.8284], ["O", 0.5386, 0.7703, 0.8098], ["O", 0.914, 0.9697, 0.6417], ["N", 0.1224, 0.7484, 0.957], ["Si", 0.7083, 0.866, 0.8107], ["N", 0.1424, 0.1207, 0.9056], ["N", 0.7996, 0.8436, 0.7814], ["O", 0.1762, 0.7705, 0.7842], ["O", 0.4721, 0.233, 0.7048], ["O", 0.7123, 0.4625, 0.7011], ["N", 0.2422, 0.1161, 0.6773], ["O", 0.5562, 0.9419, 0.9107], ["N", 0.9936, 0.0095, 0.9587], ["O", 0.5076, 0.0803, 0.9667], ["N", 0.4501, 0.2503, 0.7667], ["Si", 0.1457, 0.0898, 0.9414], ["O", 0.0249, 0.3004, 0.8239], ["O", 0.3003, 0.3509, 0.6838], ["O", 0.8586, 0.1557, 0.7344], ["O", 0.3615, 0.245, 0.6312], ["O", 0.7634, 0.8044, 0.8371], ["N", 0.1525, 0.8493, 0.6476], ["N", 0.6816, 0.883, 0.9566], ["O", 0.2027, 0.1583, 0.7305], ["Si", 0.9547, 0.1323, 0.8272], ["Si", 0.4203, 0.6499, 0.8324], ["Si", 0.1802, 0.5783, 0.6561], ["N", 0.002, 0.4763, 0.8622], ["Si", 0.6261, 0.7674, 0.7021], ["Si", 0.2545, 0.7841, 0.933], ["Si", 0.9768, 0.0078, 0.8861], ["O", 0.9539, 0.6625, 0.6875], ["N", 0.6221, 0.4822, 0.9143], ["Si", 0.9808, 0.3366, 0.9498], ["Si", 0.2031, 0.4062, 0.9297], ["O", 0.8435, 0.1802, 0.6368], ["N", 0.5634, 0.0309, 0.6423], ["Si", 0.7895, 0.791, 0.6518], ["Si", 0.6392, 0.2937, 0.7064], ["O", 0.5937, 0.1198, 0.7902], ["N", 0.6686, 0.9412, 0.6965], ["N", 0.299, 0.1445, 0.9579], ["N", 0.1175, 0.2463, 0.6382], ["Si", 0.8454, 0.2869, 0.746], ["N", 0.3285, 0.9522, 0.9241], ["Si", 0.748, 0.189, 0.8046], ["N", 0.6402, 0.7825, 0.6392], ["N", 0.8585, 0.6967, 0.6373], ["Si", 0.278, 0.9601, 0.844]]}, "definitions": "The barrier for holes is the channel's valence edge less the insulator's, and that for electrons is the insulator's conduction edge less the channel's. By our own rule, the glass's valence edge passes over one filled level for every 20 anions, which in oxides usually puts it 0.2 to 0.7 eV under the highest, and with nitrogen can put it further. Its conduction edge passes over up to as many empty levels that are spread over fewer than ten atoms.", "run_times": ["r²SCAN and HSE06 on the channel's crystal (4 atoms): 11 s on 16 vCPUs (Intel Xeon).", "melt, quench and vibrations of the glass with PET-MAD, 6 runs (125 atoms): 1,807 to 3,124 s each on 4 vCPUs (AMD EPYC).", "r²SCAN relaxation of the glass in the DFT code, 5 runs (125 atoms): 89 to 434 s each on 16 vCPUs (AMD EPYC).", "levels of the glass in the DFT code, once with HSE06 and twice with dielectric-dependent PBE0, 5 runs (125 atoms): 281 to 481 s each on 16 vCPUs (AMD EPYC, Intel Xeon).", "r²SCAN relaxation of the glass in the DFT code, with no result: 279 s on 16 vCPUs (AMD EPYC).", "melt and quench of the insulator on the channel with PET-MAD, 10 runs (308 atoms): 1,263 to 2,426 s each on 16 vCPUs (AMD EPYC).", "r²SCAN relaxation of the stack in the DFT code, 10 runs (398 atoms): 391 to 1,779 s each on 16 vCPUs (AMD EPYC, Intel Xeon)."]}